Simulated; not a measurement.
{"formula": "Sc4SnSbO", "space_group": "Cmcm", "property": "Mössbauer parameters", "of": {"nucleus": "119Sn"}, "method": {"name": "r²SCAN", "program": "dft", "known_error": "In our tests its isomer shifts missed 27 measured ones by 0.12 mm/s on average, and its splittings were typically a quarter off, and too large for tin(II)."}, "notes": ["The parameters are for atoms at rest. Velocities are for the γ ray of 23.87 keV. The splitting has the sign of eQVzz, for the excited level's tabulated quadrupole moment Q of −132 mb (Stone, IAEA, INDC(NDS)-0833, 2021).", "The isomer shift is against CaSnO₃ or SnO₂, from the density at the nucleus by a straight line that is fitted to the measured shifts of 27 sites. How well it ranks similar crystals hasn't been tested.", "Spin–orbit coupling is left out, which can move the gradients at and beside Sn and Sb. In our tests it moved some heavy elements' by next to nothing, and Bi's in Bi₂Se₃ by over half."], "values": {"sites": {"Sn": {"isomer_shift_mm_per_s": 1.7, "quadrupole_splitting_mm_per_s": 0.14, "Vzz_1e21_V_per_m2": -1.68, "asymmetry": 0.18, "Vzz_axis": "along b (towards a neighbouring Sc)"}}}, "structure": {"cell": {"a": 5.993, "b": 15.697, "c": 5.991}, "sites": [["Sc", "4c", 0, 0.0786, 0.25], ["Sc", "4c", 0, 0.4215, 0.25], ["Sc", "8d", 0.25, 0.25, 0], ["Sn", "4c", 0, 0.609, 0.25], ["Sb", "4c", 0, 0.8908, 0.25], ["O", "4c", 0, 0.2508, 0.25]], "relaxed_in": "r²SCAN", "starting_structure": "a calculated one from the Alexandria database"}, "ground_state": {"method": "r²SCAN", "program": "dft", "energy_above_hull_meV_per_atom": 81, "magnetic_order": "none"}, "notes_on_the_results": {"notes": ["By Löwdin's projections, Sn's valence shell holds 1.42 s and 3.59 p electrons, of which the p orbital along the axis of Vzz holds 1.21 electrons, and the two across it 1.19 each on average. These counts move charge from anions to cations, so they compare only between sites with like neighbours, and to about 0.03 electron. In our tests an imbalance of under 0.2 electron followed the gradient poorly. In a few test crystals an s electron was worth about +3.6 mm/s of shift, and a p electron −0.4."]}, "run_times": {"this_property": ["r²SCAN single point with electric field gradients, 2 runs (14 atoms): 18 s (420 k-points) and 26 s (672 k-points) on 16 vCPUs (Intel Xeon).", "r²SCAN single point (14 atoms, 420 k-points, spin-polarised): 78 s on 16 vCPUs (AMD EPYC).", "Together these used 33 vCPU-minutes."]}}